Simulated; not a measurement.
{"formula": "CsPb2HgBr8", "space_group": "P-1", "property": "Bader charges", "method": {"name": "r²SCAN+rVV10, with Bader's analysis of the density", "program": "our DFT code", "known_error": "In our tests on over 100 crystals, our DFT code's and VASP's mean charges of an element differed by 0.01 e in the median, and by about 0.3 e at most, in perchlorates, where our DFT code's match a calculation with all the electrons."}, "notes": ["Sites are numbered by element in the order of the structure's list, and are given only where an element's atoms differ by 0.05 e or more.", "A Bader charge is not an oxidation state: in a salt it's usually smaller, and in an alloy it also counts how the atoms share the space.", "Our own script averages the atoms' charges, and gives any maximum of the density on a bond between two like atoms of a non-metal or metalloid to those atoms.", "Electrons between the atoms, as in an electride, count as an atom's unless the density has a maximum there.", "The values leave out spin–orbit coupling.", "The remaining notes are on the crystal's structure and ground state.", "Without a U, r²SCAN+rVV10 can turn an insulating oxide or halide with moments into a metal.", "r²SCAN+rVV10 can give a metal moments that are too large, or that the real one lacks, and can choose the wrong order."], "caution": "The crystal's structure or ground state is in some doubt; see the notes after the results.", "structure": {"cell": {"a": 5.896, "b": 7.668, "c": 9.348, "alpha": 89.76, "beta": 108.97, "gamma": 95.48}, "sites": [["Cs", "1a", 0, 0, 0], ["Pb", "2i", 0.3144, 0.584, 0.6822], ["Hg", "1b", 0, 0, 0.5], ["Br", "2i", 0.1477, 0.7652, 0.3672], ["Br", "2i", 0.2214, 0.3157, 0.3821], ["Br", "2i", 0.2514, 0.5025, 0.0055], ["Br", "2i", 0.3904, 0.9404, 0.7837]], "relaxed_in": "r²SCAN+rVV10", "starting_structure": "a calculated one from the Alexandria database"}, "values": {"mean_charges_e": {"Cs": 0.86, "Pb": 1.22, "Hg": 0.74, "Br": -0.51}, "charges_of_unlike_sites_e": {"Br1": -0.46, "Br2": -0.61, "Br3": -0.35, "Br4": -0.6}, "mean_basin_volumes_Å3": {"Cs": 37.5, "Pb": 25.6, "Hg": 21.9, "Br": 35.8}}, "ground_state": {"method": "r²SCAN+rVV10", "program": "our DFT code", "energy_above_hull_meV_per_atom": 50, "magnetic_order": "ferromagnetic", "kind_of_order_is_decided_in_this_method": false}, "notes_on_the_results": {"notes": ["The remaining notes are on the crystal's structure and ground state.", "The crystal's relaxation moved far from the starting structure.", "The magnetic order is undecided, since no order with opposed spins was tried.", "The ground state's Fermi level lies about 1.3 eV below a gap of about 0.9 eV, with 1 hole between them for every 12 atoms."]}, "run_times": {"this_property": ["Our DFT code, r²SCAN+rVV10 single point with Bader charges (12 atoms, 256 k-points, spin-polarised): 3.1 min on 16 vCPUs (Intel Xeon)."]}}